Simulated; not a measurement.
{"formula": "C3H12B5NO10", "space_group": "P-1", "property": "orbital make-up of the electronic states", "method": {"name": "r²SCAN+rVV10, with Löwdin's projections of the states", "program": "our DFT code", "known_error": "In our tests on 61 crystals, our DFT code and VASP agreed within 0.05 eV on a centre and 1 point on a share nine times in ten, but another choice of orbitals often changes a share by 10 to 60% of itself, and typically moves a centre by 0.1 eV, or by 0.3 for an early metal's d and 0.7 for a metal's p."}, "notes": ["Our DFT code projects the states on free atoms' orbitals, made orthogonal by Löwdin's method, and our own script averages over energy, so counts and shares are approximate.", "A shell's centre is the mean energy of the middle 80% of its filled states, over all its element's atoms, and its marks are the means around their 10% and 90% points. Its count includes its share of the bonds, so a formally empty shell has one too.", "What a shell has below the lowest energy that is counted, as in the 2s bands of N, O and F, is left out, so its count can be short.", "Energies are from the valence-band top, and states are counted down to −12 eV. A shell may have gaps between its marks, so its centre is a mean and needn't be a level. Weight in a distant band can pull a mark far out, and the centre too.", "The shares of the highest filled and the lowest empty state are means over any states that are degenerate with them. Those within 0.3 eV can differ, since a flatter band nearby can outweigh that state.", "The remaining notes are on the crystal's structure and ground state.", "In a crystal of molecules, the gap in r²SCAN+rVV10 was typically 35 to 45% narrower than by G₀W₀ in our tests."], "caution": "Some of these results are doubtful; see the notes after them.", "values": {"filled_shells": {"C 2p": {"electrons_per_atom": 3.0, "centre_eV": -2.9, "lower_mark_eV": -7.8, "upper_mark_eV": -0.2}, "H 1s": {"electrons_per_atom": 0.6, "centre_eV": -5.39, "lower_mark_eV": -8.6, "upper_mark_eV": -1.6}, "B 2p": {"electrons_per_atom": 1.1, "centre_eV": -4.55, "lower_mark_eV": -7.2, "upper_mark_eV": -2.1}, "O 2p": {"electrons_per_atom": 4.9, "centre_eV": -2.85, "lower_mark_eV": -7.2, "upper_mark_eV": -0.5}, "N 2p": {"electrons_per_atom": 4.0, "centre_eV": -6.52, "lower_mark_eV": -8.8, "upper_mark_eV": -2.9}}, "shares_within_0.3_eV_of_the_valence_band_top_percent": {"O 2p": 55, "C 2p": 38, "H 1s": 4, "N 2p": 2, "the rest": 1}, "shares_within_0.3_eV_of_the_conduction_band_bottom_percent": {"H 1s": 32, "C 2p": 4, "B 2p": 3, "O 2p": 2, "N 2p": 1, "the rest": 58}, "shares_of_the_highest_filled_state_percent": {"O 2p": 63, "C 2p": 31, "H 1s": 4, "N 2p": 2, "the rest": 1}, "shares_of_the_lowest_empty_state_percent": {"H 1s": 34, "C 2p": 4, "O 2p": 1, "B 2p": 1, "the rest": 59}}, "structure": {"cell": {"a": 7.82, "b": 8.81, "c": 8.565, "alpha": 68.83, "beta": 88.58, "gamma": 75.36}, "sites": [["C", "2i", 0.1534, 0.1307, 0.303], ["C", "2i", 0.2313, 0.0234, 0.4771], ["C", "2i", 0.334, 0.0129, 0.3291], ["H", "2i", 0.032, 0.3826, 0.2732], ["H", "2i", 0.0446, 0.1055, 0.2493], ["H", "2i", 0.1342, 0.5815, 0.4947], ["H", "2i", 0.1541, 0.3611, 0.1172], ["H", "2i", 0.1755, 0.9201, 0.5461], ["H", "2i", 0.2501, 0.3298, 0.3031], ["H", "2i", 0.2473, 0.7414, 0.032], ["H", "2i", 0.2751, 0.0861, 0.5503], ["H", "2i", 0.3466, 0.9022, 0.2984], ["H", "2i", 0.4125, 0.3944, 0.5065], ["H", "2i", 0.4449, 0.876, 0.0445], ["H", "2i", 0.4449, 0.0693, 0.3041], ["B", "2i", 0.0285, 0.2742, 0.6961], ["B", "2i", 0.2519, 0.0698, 0.8999], ["B", "2i", 0.2701, 0.3667, 0.7904], ["B", "2i", 0.2787, 0.5739, 0.9257], ["B", "2i", 0.4603, 0.5679, 0.6994], ["O", "2i", 0.1124, 0.6953, 0.4108], ["O", "2i", 0.0884, 0.1142, 0.8161], ["O", "2i", 0.1157, 0.3957, 0.6788], ["O", "2i", 0.2085, 0.6403, 0.0403], ["O", "2i", 0.2138, 0.4493, 0.9108], ["O", "2i", 0.3212, 0.9054, 0.9982], ["O", "2i", 0.3459, 0.1859, 0.8807], ["O", "2i", 0.4014, 0.4402, 0.6849], ["O", "2i", 0.4065, 0.6316, 0.8233], ["O", "2i", 0.4269, 0.3595, 0.4087], ["N", "2i", 0.1455, 0.3112, 0.2462]], "relaxed_in": "r²SCAN+rVV10", "starting_structure": "a measured one from the Crystallography Open Database"}, "ground_state": {"method": "r²SCAN+rVV10", "program": "our DFT code", "energy_above_hull_meV_per_atom": 64, "magnetic_order": "none"}, "notes_on_the_results": {"notes": ["The rest of the states lies in shells that aren't named, such as most elements' outer s, or in no orbital, as between the atoms. At the conduction-band bottom it is so large that the named shells are a poor description.", "The remaining notes are on the crystal's structure and ground state.", "Its volume ends 5% smaller than in the measured structure from which it began. The calculation leaves out thermal and zero-point expansion."]}, "run_times": {"this_property": ["Our DFT code, r²SCAN+rVV10 single point with density of states (62 atoms, 4×4×4 k-mesh, 392-point k-mesh for the density of states): 4.0 min on 16 vCPUs (Intel Xeon)."]}}